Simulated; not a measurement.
{"what": "the F 1s, In 3d and O 1s XPS lines at a defect", "defect": "a vacancy of O", "passivant": "2 F", "place": "1.2 Å into the amorphous InGaZnO₄ from interface 1, amorphous InGaZnO₄ under amorphous SiO₂", "stack": "amorphous SiO₂ on amorphous InGaZnO₄ (model 2)", "series": ["XPS lines: the passivants of one O vacancy (at O76, a vacancy of O) in a stack of amorphous SiO₂ on amorphous InGaZnO₄ (model 2), by the passivant", "XPS lines: 2 F at the O vacancy of amorphous InGaZnO₄ in a stack of amorphous SiO₂ on amorphous InGaZnO₄ (model 2), by its depth at interface 1, amorphous InGaZnO₄ under amorphous SiO₂"], "model": "The clean cell has 245 atoms and is 11.0 × 11.0 Å in the plane. It repeats 14 Å of amorphous InGaZnO₄ and 13 Å of amorphous SiO₂, with no vacuum. The periodic stack has 14 Å of amorphous InGaZnO₄ and 13 Å of amorphous SiO₂, with two abrupt interfaces and no hydrogen. Both glasses were melted and quenched together, with walls to keep their cations from mixing, on the learned potential NEP89, and then annealed on the learned potential PET-MAD, while a restraint kept the layers from polarising along the normal. This one was chosen from 8 that r²SCAN relaxed, by their energies, gaps, built-in fields and odd coordinations. r²SCAN aged it by keeping whichever of 280 local disturbances lowered it, and relaxed its atoms and its period at a fixed area. It is one model of many possible local structures.", "method": "XPS binding energies by ΔSCF in VASP 6.6.1, with plane waves to 420 eV and PAW potentials, in the screened hybrid HSE06, the meta-GGA r²SCAN and the GGA PBEsol, each self-consistent. A binding energy is the total energy with one core electron taken from one atom, less the ground state's, with the atoms held. The valence electrons relax about the hole. The hole is spherical and has no spin, and the other core electrons are frozen, so there are no multiplets, spin–orbit splittings, satellites or widths. The structures were relaxed beforehand in our DFT code's HSE06. The runs have the one k-point (¼, ¼, ¼). The electron leaves the cell, and the hole's periodic images are removed by this study's own solution of Komsa and Pasquarello's model, with the layers' calculated optical permittivities. That leaves a lone hole at its nearest interface, with the thick layer on each side going on for ever, and with any layer of under 8.5 Å between them as it is. No layer has free carriers. The defect has the lowest form that a search found near its site, from starts that were built by rule or proposed by learned potentials. It's named as it was built, and its bonds show what it became. Only a few of the added and near atoms have a hole. Most near ones were picked for a bond to an added atom or for the largest change of their potential in our DFT code, so they aren't typical. Each charge has the spin that a search for lower electronic states found in our DFT code, and keeps it with the hole. Of the charges that stayed at the defect, those given are up to three that HSE06 has lowest as the Fermi level crosses the upper half of the gap of amorphous InGaZnO₄, with the one at its top, and the neutral one of a bare O vacancy. None under −4 was tried, and those over +4 only for some impurities and added protons. The defect's own images are removed by that model too, with static permittivities, and its cell is lined up with the clean stack at the far atoms. The PAW files are F, Ga_d, In_d, O, Si_GW and Zn. VASP's warning from BRMIX comes once, as a charged cell's run starts from neutral atoms' densities, and is harmless there. Where mixing didn't settle, a run went on by direct minimisation, and any error from FEXCP is that first try's.", "known_errors": "Against measurements, this study's HSE06 values (r²SCAN's at metals) were off on average by 0.32 eV (28.4%) in 55 shifts of atoms at interfaces or defects (with the right sign in 50 of the 51 of 0.3 eV or more), 0.33 eV (12.1%) in 16 shifts between layers (with the right sign in 16 of the 16 of 0.3 eV or more) and 0.42 eV (42% of a typical shift of 1 eV) in 38 lines counted from another element's or from a metal's Fermi level. Our marks are 25% with nine right signs in ten for each of the first two groups, and 0.5 eV for the third. By those, the first misses. Without GeO₂'s values, whose miss led us to change Ge's PAW file, the first group was 0.29 eV (26.6%) off, and the first misses. 49 more measured values have no calculated one. A measured peak's assignment to a bonding is itself often inferred, and some were measured on another shell, as Ga's and Ge's 3d. Of the shifts in the first two groups, In's 2 were 0.20 eV (41%) off, too small; O's 12 were 0.50 eV (32.1%) off. As a test of the frozen core, HSE06's shifts between gas molecules were set against all-electron ΔSCF in PySCF: F 1s was, on average over 9 shifts, 0.05 eV (3%) off, mostly too large; In 3d was, in one shift, within 0.01 eV (1%); O 1s was, on average over 15 shifts, 0.02 eV (1%) off. In r²SCAN, a cell of twice the area moved six shifts in three clean stacks by up to 0.04 eV (4% of a shift of 1 eV), and a 4 × 4 mesh of k-points by up to 0.01. A shift between two layers includes this model's interface dipole. Its error can only be judged from the band offsets, which have the functional's own error too. In our DFT code's HSE06 its barrier for holes from amorphous InGaZnO₄ into amorphous SiO₂, as a mean over its interfaces, is 0.48 eV (30%) under one laboratory's measurement. Over this study's defects the size checks average 0.02, 0.03 and 0.07 eV at charges 0, ±1 and ±2 (about 9, 3 and 6% of the initial-state changes), though far-reaching forms have none. At ±3 and ±4, where few have one, the correction for the defect's images averages 0.4 eV (25%). No higher charge has one, so those are the least sure. ", "notes": ["With the defect in charge 0, 4 bonds beyond the defect's own atoms have formed or broken, so the changes include a rearrangement of the stack."], "conventions": "A shift is positive where the binding energy is higher, and counts from a layer's mean line in the clean stack: In 3d and O 1s from that of the amorphous InGaZnO₄. A mean line is that of the layer's regular inner atoms, with their mean initial state and the mean screening of up to three of them. A shift's initial-state part is that of the core's Kohn–Sham level in the ground state, and its final-state part is the rest, which comes from how the hole is screened. Each binding energy is calculated as a difference from the same line in a gas, and put on an absolute scale by the measured F 1s at 694.23 eV in HF (as given in Huang, J. Chem. Theory Comput., 20, 7990, 2024) and O 1s at 539.9 eV in H₂O (as given in Huang, J. Chem. Theory Comput., 20, 7990, 2024). A shift uses no measured value. The valence edge of amorphous InGaZnO₄ is its bulk's, at the layer's middle in the clean stack, in each functional's own bands, and a crystal's includes spin–orbit coupling. Its distance from this cell's last filled level is our DFT code's, with r²SCAN's for PBEsol. A measurement from the Fermi level is higher by that level's height over the edge. An IAO charge is an atom's charge in our DFT code's intrinsic atomic orbitals, in HSE06, without the hole. Atoms keep their numbers in the clean stack. A depth counts from the plane that divides two layers, which an interface's own atoms can lie on either side of. Interface 1 is amorphous InGaZnO₄ under amorphous SiO₂. Interface 2 is amorphous InGaZnO₄ over amorphous SiO₂. Added atoms follow the last. A change is an atom's binding energy with the defect, less its own in the clean stack. Places in Å count from the defect's centre, with z across the layers.", "mean_lines_of_the_clean_stack": [{"line": "In 3d", "layer": "amorphous InGaZnO₄", "inner_atoms": 8, "of_which_a_hole_counts_in_the_mean": 3, "shift_eV": "the zero", "In 3d binding energy from the valence edge of amorphous InGaZnO₄, less that of gaseous InCl₃ from the vacuum, eV": {"HSE06": -10.94, "r²SCAN": -10.19, "PBEsol": -9.98}, "standard_deviation_of_their_initial_state_shifts_in_PBEsol_eV": 0.25, "slope_of_the_layer's_initial_state_shifts_along_z_in_PBEsol_eV_per_nm": -0.07, "part of the line that is screening by the other layers, in the continuum model, eV": 0.05}, {"line": "O 1s", "layer": "amorphous InGaZnO₄", "inner_atoms": 46, "of_which_a_hole_counts_in_the_mean": 3, "shift_eV": "the zero", "O 1s binding energy from the valence edge of amorphous InGaZnO₄, eV": {"HSE06": 527.93, "r²SCAN": 528.75, "PBEsol": 529.07}, "standard_deviation_of_their_initial_state_shifts_in_PBEsol_eV": 0.33, "slope_of_the_layer's_initial_state_shifts_along_z_in_PBEsol_eV_per_nm": -0.07, "part of the line that is screening by the other layers, in the continuum model, eV": 0.04}, {"line": "O 1s", "layer": "amorphous SiO₂", "inner_atoms": 34, "of_which_a_hole_counts_in_the_mean": 3, "shift_eV": {"HSE06": 1.82, "r²SCAN": 1.83, "PBEsol": 1.73}, "O 1s binding energy from the valence edge of amorphous InGaZnO₄, eV": {"HSE06": 529.75, "r²SCAN": 530.58, "PBEsol": 530.8}, "standard_deviation_of_their_initial_state_shifts_in_PBEsol_eV": 0.21, "slope_of_the_layer's_initial_state_shifts_along_z_in_PBEsol_eV_per_nm": -0.48, "part of the line that is screening by the other layers, in the continuum model, eV": -0.09}], "the_same_atoms_in_the_clean_stack": [{"atom": "In24", "place": "1.8 Å into the amorphous InGaZnO₄ from interface 1", "bonds_angstrom": {"O76": 2.069, "O181": 2.141, "O79": 2.208, "O122": 2.229, "O99": 2.248, "O77": 2.292}, "iao_charge": 1.24, "In 3d shift, eV": {"HSE06": 0.09, "r²SCAN": 0.09, "PBEsol": 0.07}, "parts_of_PBEsol's_shift_eV": {"initial_state": -0.07, "final_state": 0.14}}, {"atom": "O186", "place": "0.5 Å into the amorphous InGaZnO₄ from interface 1", "bonds_angstrom": {"Si157": 1.637, "Zn44": 1.97, "In33": 2.351}, "bond_angles_degrees": [89, 114, 154], "iao_charge": -1.03, "O 1s shift, eV": {"HSE06": 0.54, "r²SCAN": 0.54, "PBEsol": 0.46}, "parts_of_PBEsol's_shift_eV": {"initial_state": -0.2, "final_state": 0.66}}], "with_the_defect": [{"charge": "0", "net_spin_moment_mu_B": 0, "Fermi levels at which our DFT code's HSE06 has it lowest of the charges that stayed at the defect, in eV over the valence edge of amorphous InGaZnO₄ where that layer comes nearest, in a gap of 2.62 eV": [0.0, 2.62], "place": "1.5 Å into the amorphous InGaZnO₄ from interface 1", "new_bonds_angstrom": {"Ga12–F246": 2.07, "In24–F247": 2.36, "In36–O192": 2.27, "Zn56–F246": 1.96, "Zn56–F247": 2.02, "Zn58–F247": 1.95}, "broken_bonds_angstrom": {"In33–O186": 2.98, "In34–O192": 3.17, "In36–O87": 2.85, "Zn56–O86": 2.68}, "atoms_with_a_hole": [{"atom": "F246", "which": "added", "place": "2.2 Å into the amorphous InGaZnO₄ from interface 1", "bonds_angstrom": {"Zn56": 1.957, "Ga12": 2.067}, "bond_angles_degrees": [107], "iao_charge": -0.62, "F 1s binding energy from the valence edge of amorphous InGaZnO₄, eV": {"HSE06": 682.18, "r²SCAN": 683.08, "PBEsol": 683.17}}, {"atom": "F247", "which": "added", "place": "1.0 Å into the amorphous InGaZnO₄ from interface 1", "bonds_angstrom": {"Zn58": 1.952, "Zn56": 2.023, "In24": 2.362}, "bond_angles_degrees": [99, 116, 131], "iao_charge": -0.7, "F 1s binding energy from the valence edge of amorphous InGaZnO₄, eV": {"HSE06": 682.85, "r²SCAN": 683.72, "PBEsol": 683.78}}, {"atom": "In24", "which": "bonded to the added F", "place": "1.8 Å into the amorphous InGaZnO₄ from interface 1", "bonds_angstrom": {"O181": 2.124, "O99": 2.183, "O77": 2.186, "O122": 2.191, "O79": 2.192, "F247": 2.362}, "iao_charge": 1.29, "In 3d shift, eV": {"HSE06": 0.76, "r²SCAN": 0.73, "PBEsol": 0.65}, "parts_of_PBEsol's_shift_eV": {"initial_state": 0.49, "final_state": 0.16}, "change_eV": {"HSE06": 0.68, "r²SCAN": 0.64, "PBEsol": 0.58}, "parts_of_PBEsol's_change_eV": {"initial_state": 0.56, "final_state": 0.02}}, {"atom": "O186", "which": "3.2 Å from the defect's centre", "place": "0.1 Å into the amorphous SiO₂ from interface 1", "bonds_angstrom": {"Si157": 1.6, "Zn44": 1.909}, "bond_angles_degrees": [124], "iao_charge": -1.08, "O 1s shift, eV": {"HSE06": -0.14, "r²SCAN": -0.11, "PBEsol": -0.19}, "parts_of_PBEsol's_shift_eV": {"initial_state": -1.03, "final_state": 0.84}, "change_eV": {"HSE06": -0.68, "r²SCAN": -0.65, "PBEsol": -0.65}, "parts_of_PBEsol's_change_eV": {"initial_state": -0.83, "final_state": 0.18}}], "near_atoms_angstrom": {"F247": [0.77, 0.36, 0.45], "Zn56": [0.38, -1.44, -0.41], "F246": [-1.41, -0.71, -0.71], "In24": [-0.54, 2.16, -0.33], "O77": [0.26, 1.16, -2.1], "O79": [-1.87, 1.39, 1.23], "Zn58": [2.45, 1.3, 0.74], "Ga12": [-1.4, 0.21, -2.56], "O233": [0.24, -2.71, 1.12], "O122": [-2.3, 1.49, -1.44], "O131": [1.82, -2.05, -1.57], "O186": [-2.16, -1.68, 1.6], "O99": [1.13, 3.03, 0.77], "O86": [-0.62, -1.56, -2.89], "In33": [-3.46, 0.54, 0.08], "O113": [3.72, -0.13, -0.28], "O180": [3.07, 0.62, 2.52], "Zn44": [-3.16, -2.53, 0.22], "O106": [-4.22, -1.2, -0.74], "Ga5": [-1.54, -3.2, -2.86], "O127": [-3.03, -0.52, -3.4]}, "PBEsol's initial-state changes of the near atoms' lines, with no hole, eV": {"Zn56 2p": 0.17, "In24 3d": 0.56, "O77 1s": 0.34, "O79 1s": 0.4, "Zn58 2p": 0.27, "Ga12 2p": -0.05, "O233 1s": 0.04, "O122 1s": -0.07, "O131 1s": 0.05, "O186 1s": -0.83, "O99 1s": 0.5, "O86 1s": -0.79, "In33 3d": 0.26, "O113 1s": 0.19, "O180 1s": 0.17, "Zn44 2p": -0.17, "O106 1s": 0.23, "Ga5 2p": -0.2, "O127 1s": -0.09}}], "agreement_of_the_functionals_on_the_changes": {"margin": 0.1, "all methods": {"on_each_atom's_sign": {"agree": 2, "disagree": 0}, "on_each_pair's_order": {"agree": 1, "disagree": 0}}, "r²SCAN against HSE06": {"on_each_atom's_sign": {"agree": 2, "disagree": 0}, "on_each_pair's_order": {"agree": 1, "disagree": 0}, "mean_difference": -0.005, "mean_absolute_difference_as_percent_of_the_mean_size": 5.1, "mean_absolute_difference_in_changes_between_atoms_as_percent_of_their_mean_size": 5.1}, "PBEsol against HSE06": {"on_each_atom's_sign": {"agree": 2, "disagree": 0}, "on_each_pair's_order": {"agree": 1, "disagree": 0}, "mean_difference": -0.035, "mean_absolute_difference_as_percent_of_the_mean_size": 9.6, "mean_absolute_difference_in_changes_between_atoms_as_percent_of_their_mean_size": 9.6}}, "median minutes for one hole on 32 CPUs, with each functional starting from the last one's orbitals": {"PBEsol": 7.1, "r²SCAN": 6.9, "HSE06": 70.2}, "run_times": ["single points of the ground state in VASP, in PBEsol, then r²SCAN, then HSE06, 2 runs (245 to 246 atoms): 3,997 to 4,567 s each on 32 vCPUs (AMD EPYC).", "single points with a core hole in VASP, in PBEsol, then r²SCAN, then HSE06, 15 runs (245 to 246 atoms): 3,062 to 6,563 s each on 32 vCPUs (AMD EPYC, Intel Xeon)."]}